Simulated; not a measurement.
{"title": "The residual resistivity of Ta2N (anti-CdI2 type) with Cu on sites of Ta, 12.1 for each 100 of all its sites, which is 18% of its Ta sites", "composition, at.%": {"Ta": 54.5, "N": 33.3, "Cu": 12.1}, "the perfect crystal": "Ta2N (anti-CdI2 type), P-3m1 (164)", "series": ["The residual resistivity of Ta2N (anti-CdI2 type) with Cu on sites of Ta", "The residual resistivity of Ta2N (anti-CdI2 type) with defects, about 12 for each 100 of all the crystal's sites", "The residual resistivity of nitrides with Cu on sites of the other element, about 12 for each 100 of all the crystal's sites"], "method": "The Kubo–Greenwood formula, summed by our own script on the levels and velocities of plane-wave PAW DFT in VASP 6.6.1, in r²SCAN, PBEsol and LDA, all on structures that PBEsol relaxed at 520 eV on 2×2×2 k-points. Each method has one self-consistent run on each cell, on 8 other inequivalent k-points, at 400 eV, with a Gaussian smearing of 0.1 eV and the PBE PAW datasets N, Cu and Ta. The runs have no spin, and no moments were tried. A periodic cell conducts perfectly by itself, so each one's conductivity, as a mean over directions, was summed with an added scattering rate η of 0.1 to 0.5 eV (a Lorentzian's half width), and fitted to 1/(ρ + aη) + cη. The result is the cells' mean ρ, and the extrapolation is our own. The atoms are at rest, so it leaves out phonons, as well as grain boundaries, surfaces, spin–orbit coupling and localisation beyond the cell.", "structures found by": "Three supercells of different shapes each had 132 Ta and 66 N sites. In each, 24 random Ta atoms were replaced by Cu. Each cell was shaken and relaxed on the learned potential PET-MAD, and PBEsol then relaxed its atoms and its cell. The disorder is frozen in, and wasn't annealed. We didn't calculate whether the crystal would hold so much, or would hold it in this form, so a real film may instead have other defects, clusters or a second phase.", "our tests": "We compared about 680 of our results with about 3 defects for each 100 sites, in PBEsol, with the dilute limit by another method and program, which they needn't match exactly. In hosts with ample carriers, about 530 defects with no spin gave a median of 0.99 times that limit, with four fifths between 0.78 and 1.22 times, and all between 0.3 and 2.5. Another 70 weak scatterers, whose limit is under 5 µΩ·cm, gave 0.8 to 2.3 times, and 34 that were run with spin 0.2 to 1.9. In semimetals and other hosts with few carriers, 46 gave 0.1 to 3.3 times. That leaves out the cases that we call unresolved and ten whose guests lay in another place, and no larger amount was compared. The functionals share these errors, so their spread is no bound on them.", "lab check": "This method narrowly passed its lab check on crystals. r²SCAN (or PBEsol, for three with moments) was off by a factor of 1.32 on average, where our limit for passing is 1.35, against the measured residual resistivities of 21 crystals with 2 to 26% of vacancies or solutes. It gave 0.6 to 1.3 times the measured value, but 3.5 times for one nitride whose perfect crystal is unstable. It put in the right order all ten pairs that differ only in amount, and whose measured values differ by over 20%. None had interstitials or exchanged atoms, and none was of NiAl, TiN, Ru, Mo, Rh or Ir.", "results": {"r²SCAN": {"the residual resistivity, in µΩ·cm": 200, "the same from each cell alone, µΩ·cm": [178, 190, 231], "the same from η of 0.2 to 0.6 eV, µΩ·cm": 198, "the same for the perfect crystal, which should give zero, µΩ·cm": 1.1, "states at the Fermi level, per eV and atom": 0.35, "the perfect crystal's states there": 0.37}, "PBEsol": {"the residual resistivity, in µΩ·cm": 195, "the same from each cell alone, µΩ·cm": [174, 187, 223], "the same from η of 0.2 to 0.6 eV, µΩ·cm": 193, "the same for the perfect crystal, which should give zero, µΩ·cm": 1.0, "states at the Fermi level, per eV and atom": 0.38, "the perfect crystal's states there": 0.37}, "LDA": {"the residual resistivity, in µΩ·cm": 194, "the same from each cell alone, µΩ·cm": [173, 186, 223], "the same from η of 0.2 to 0.6 eV, µΩ·cm": 192, "the same for the perfect crystal, which should give zero, µΩ·cm": 1.0, "states at the Fermi level, per eV and atom": 0.38, "the perfect crystal's states there": 0.38}}, "the methods' range, as % of their mean": 3, "the resistivity over the number of defects for each 100 of all the sites, µΩ·cm": {"r²SCAN": 16, "PBEsol": 16, "LDA": 16}, "each element's rough share of the states at the Fermi level within the atoms' spheres, in r²SCAN, %": {"Ta": 81, "N": 8, "Cu": 11}, "the relaxed cells, in PBEsol": {"density, g/cm³": 14.2, "the perfect crystal's density, g/cm³": 15.8, "swelling over the perfect crystal with as many sites, % by volume (unsure by 0.5 points or more)": -1.8, "the largest principal strain of any cell against the perfect crystal, at equal volumes, % (unsure by up to 2 points)": 2.5, "rms move of the atoms from their sites, Å": 0.18, "shortest and typical distance from an atom of the first element to the nearest of the second, Å": {"Cu–Cu": [2.41, 2.61], "Cu–N": [2.07, 2.32], "Cu–Ta": [2.57, 2.64], "N–N": [2.86, 2.97], "N–Ta": [1.94, 2.1], "Ta–Ta": [2.85, 2.93]}}, "the first cell": {"vectors, Å": [[6.117, -5.215, 9.753], [9.113, 10.515, 0.083], [-7.53, 7.908, 9.727]], "atoms, Å": [["N", 15.18, 5.27, 9.85], ["N", -1.54, 2.59, 4.88], ["N", -1.49, 2.62, 9.78], ["N", -1.43, 2.61, 14.65], ["N", -2.97, 5.25, 9.77], ["N", -2.96, 5.28, 14.55], ["N", -4.51, 7.88, 9.76], ["N", 4.57, -2.59, 9.78], ["N", 3.04, 0.02, 4.88], ["N", 3.08, 0.04, 9.76], ["N", 3.08, 0.02, 14.7], ["N", 1.5, 2.67, 4.97], ["N", 1.57, 2.64, 9.71], ["N", 1.61, 2.65, 14.67], ["N", 0.04, 5.25, 4.92], ["N", 0.04, 5.32, 9.7], ["N", 0.1, 5.29, 14.61], ["N", -1.43, 7.91, 9.73], ["N", -1.35, 8.0, 14.5], ["N", -2.98, 10.54, 9.75], ["N", 7.6, -2.59, 9.79], ["N", 6.1, 0.01, 9.71], ["N", 4.57, 2.64, 4.87], ["N", 4.6, 2.68, 9.71], ["N", 4.64, 2.56, 14.54], ["N", 3.05, 5.21, 4.79], ["N", 3.1, 5.32, 9.75], ["N", 3.1, 5.29, 14.56], ["N", 1.53, 7.92, 4.83], ["N", 1.6, 7.91, 9.69], ["N", 1.6, 7.95, 14.62], ["N", 0.04, 10.54, 9.71], ["N", -1.48, 13.17, 9.79], ["N", 9.1, 0.12, 9.79], ["N", 0.09, 10.6, 14.61], ["N", 7.57, 2.69, 9.74], ["N", 6.09, 5.37, 4.89], ["N", 6.11, 5.25, 9.72], ["N", 6.2, 5.32, 14.59], ["N", 4.51, 7.91, 4.87], ["N", 4.63, 7.89, 9.75], ["N", 4.65, 7.92, 14.7], ["N", 3.05, 10.45, 4.79], ["N", 3.15, 10.59, 9.45], ["N", 3.12, 10.58, 14.64], ["N", 1.56, 13.14, 9.71], ["N", 0.04, 15.78, 9.8], ["N", 10.66, 2.64, 9.82], ["N", 9.1, 5.38, 4.91], ["N", 9.16, 5.27, 9.75], ["N", 7.58, 7.9, 5.05], ["N", 7.67, 7.84, 9.81], ["N", 7.73, 7.93, 14.74], ["N", 6.05, 10.61, 4.94], ["N", 6.14, 10.45, 9.89], ["N", 6.18, 10.58, 14.77], ["N", 4.64, 13.08, 4.81], ["N", 4.6, 13.16, 9.84], ["N", 4.64, 13.22, 14.68], ["N", 3.1, 15.75, 9.82], ["N", 12.19, 5.28, 9.88], ["N", 10.68, 7.95, 5.01], ["N", 10.67, 7.91, 9.9], ["N", 9.11, 10.51, 5.05], ["N", 9.15, 10.54, 9.83], ["N", 9.15, 10.49, 14.76], ["Cu", 1.52, 0.78, 3.22], ["Cu", 4.51, -0.81, 6.59], ["Cu", 4.57, 0.99, 12.93], ["Cu", 1.62, 4.39, 11.5], ["Cu", 6.28, 2.01, 11.39], ["Cu", 4.65, 4.44, 16.32], ["Cu", 3.05, 7.17, 6.51], ["Cu", 2.39, 10.15, 11.33], ["Cu", 8.93, 3.5, 8.24], ["Cu", 7.78, 4.46, 11.42], ["Cu", 4.73, 9.7, 6.42], ["Cu", 4.8, 9.77, 11.46], ["Cu", 6.28, 8.66, 13.01], ["Cu", 2.96, 12.4, 6.52], ["Cu", 4.57, 11.43, 8.2], ["Cu", 3.27, 12.46, 11.5], ["Cu", 10.66, 4.28, 6.7], ["Cu", 9.03, 8.73, 3.35], ["Cu", 10.55, 4.43, 11.28], ["Cu", 6.03, 8.76, 3.36], ["Cu", 10.58, 6.24, 8.17], ["Cu", 7.67, 9.67, 6.48], ["Cu", 4.73, 14.99, 6.56], ["Cu", 1.59, 0.91, 12.98], ["Ta", -0.05, 1.75, 1.27], ["Ta", -1.49, 4.4, 6.11], ["Ta", 0.07, 3.53, 8.53], ["Ta", -1.39, 4.42, 10.97], ["Ta", 0.09, 3.45, 13.41], ["Ta", -1.43, 4.44, 15.82], ["Ta", 0.06, 3.55, 18.26], ["Ta", -2.96, 7.04, 10.99], ["Ta", -1.44, 6.18, 13.36], ["Ta", 6.11, -1.78, 8.49], ["Ta", -4.49, 9.68, 10.95], ["Ta", 4.52, 0.85, 3.65], ["Ta", 4.61, -0.83, 10.98], ["Ta", 0.01, 3.5, 3.68], ["Ta", 3.06, 1.72, 6.11], ["Ta", 4.58, 0.95, 8.53], ["Ta", 3.09, 1.88, 10.92], ["Ta", 3.17, 1.75, 15.81], ["Ta", -1.51, 6.16, 8.46], ["Ta", 1.62, 4.46, 6.14], ["Ta", 3.05, 3.57, 8.48], ["Ta", 3.14, 3.51, 13.46], ["Ta", 1.65, 4.43, 15.9], ["Ta", -3.01, 8.78, 8.51], ["Ta", 0.06, 7.07, 6.07], ["Ta", 1.57, 6.11, 8.49], ["Ta", 0.13, 7.02, 10.95], ["Ta", 1.56, 6.24, 13.35], ["Ta", 0.03, 7.07, 15.83], ["Ta", 1.59, 6.22, 18.28], ["Ta", -1.41, 9.65, 10.97], ["Ta", 0.14, 8.88, 13.26], ["Ta", 6.09, 1.75, 6.09], ["Ta", 7.58, 0.95, 8.5], ["Ta", 4.51, 4.4, 1.25], ["Ta", 6.09, 3.55, 3.63], ["Ta", 7.57, -0.79, 11.01], ["Ta", 3.0, 3.4, 3.6], ["Ta", 1.53, 6.1, 3.66], ["Ta", 4.54, 4.45, 6.08], ["Ta", 6.14, 3.51, 8.53], ["Ta", 4.56, 4.42, 10.94], ["Ta", 6.03, 3.59, 13.43], ["Ta", 0.1, 8.77, 8.51], ["Ta", 4.64, 6.12, 8.42], ["Ta", 3.09, 7.11, 10.95], ["Ta", 4.65, 6.2, 13.38], ["Ta", 3.11, 6.96, 15.87], ["Ta", -1.51, 11.48, 8.5], ["Ta", 1.58, 9.69, 6.03], ["Ta", 3.13, 8.85, 8.59], ["Ta", 3.21, 8.75, 13.44], ["Ta", 1.64, 9.69, 15.84], ["Ta", 3.06, 8.88, 18.23], ["Ta", 0.15, 12.2, 10.99], ["Ta", 1.63, 11.55, 13.46], ["Ta", 6.03, 6.97, 1.3], ["Ta", 7.59, 6.32, 3.65], ["Ta", 9.04, 1.94, 10.91], ["Ta", 4.57, 6.14, 3.62], ["Ta", 7.59, 4.49, 6.09], ["Ta", 3.09, 8.65, 3.68], ["Ta", 5.93, 7.22, 6.08], ["Ta", 7.74, 6.05, 8.57], ["Ta", 6.11, 6.93, 10.94], ["Ta", 7.7, 6.32, 13.4], ["Ta", 6.16, 7.04, 15.85], ["Ta", 1.57, 11.36, 8.55], ["Ta", 6.16, 8.79, 8.6], ["Ta", 4.59, 9.71, 15.9], ["Ta", 0.0, 14.07, 8.53], ["Ta", 4.69, 11.44, 13.54], ["Ta", 12.14, 3.58, 8.7], ["Ta", 1.57, 14.8, 11.02], ["Ta", 3.13, 14.19, 13.5], ["Ta", 7.56, 9.62, 1.34], ["Ta", 9.07, 7.13, 6.12], ["Ta", 9.19, 6.85, 10.98], ["Ta", 4.57, 11.32, 3.69], ["Ta", 9.2, 8.73, 8.6], ["Ta", 7.71, 9.62, 11.08], ["Ta", 9.21, 8.83, 13.51], ["Ta", 7.64, 9.62, 15.93], ["Ta", 3.13, 14.02, 8.63], ["Ta", 6.01, 12.29, 6.14], ["Ta", 7.62, 11.41, 8.6], ["Ta", 6.05, 12.2, 11.0], ["Ta", 7.67, 11.37, 13.44], ["Ta", 6.11, 12.35, 15.99], ["Ta", 7.69, 11.43, 18.32], ["Ta", -2.97, 3.46, 8.52], ["Ta", 4.61, 14.89, 11.11], ["Ta", 6.2, 14.04, 13.39], ["Ta", 12.27, 7.04, 6.19], ["Ta", 13.65, 6.18, 8.59], ["Ta", -6.01, 6.97, 10.95], ["Ta", -4.46, 6.23, 13.4], ["Ta", 12.16, 6.95, 11.1], ["Ta", 7.68, 11.24, 3.81], ["Ta", 1.53, -0.81, 6.09], ["Ta", 3.01, -1.78, 8.55], ["Ta", 10.69, 9.66, 11.1], ["Ta", 3.11, -1.53, 13.42], ["Ta", 0.0, 1.74, 6.14], ["Ta", 1.56, 0.87, 8.47], ["Ta", 0.05, 1.85, 10.99], ["Ta", 0.11, 1.69, 15.83], ["Ta", -4.49, 6.16, 8.52]]}, "run_times": ["relaxations with the learned potential PET-MAD, and not DFT, 4 runs (198 atoms): 35 to 69 s each on 4 vCPUs (AMD EPYC, Intel Xeon).", "PBEsol relaxation, in VASP, 7 runs (198 atoms): 2,072 to 8,987 s each on 32 vCPUs (AMD EPYC).", "r²SCAN single point with optical matrix elements, in VASP, 6 runs (198 atoms): 1,182 to 2,759 s each on 32 vCPUs (AMD EPYC, Intel Xeon).", "PBEsol single point with optical matrix elements, in VASP, 6 runs (198 atoms): 949 to 2,719 s each on 32 vCPUs (AMD EPYC, Intel Xeon).", "LDA single point with optical matrix elements, in VASP, 6 runs (198 atoms): 1,019 to 2,719 s each on 32 vCPUs (AMD EPYC)."]}